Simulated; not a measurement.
{"formula": "Fe10GaAl5", "space_group": "I422", "property": "magnetic moments under pressure", "method": {"name": "r²SCAN, from cells of slightly less and more volume with the shape and atoms relaxed, at 0 K", "program": "dft", "known_error": "In our tests of r²SCAN on three strongly magnetic metals, the net moment's fall with pressure was within 12% of the measured one in two of them, but three times too small in YFe₂, and in 29 crystals whose d ln m/d ln V was 1 or more, another meta-GGA found no magnetic order in half, and typically differed by a factor of two in the rest."}, "notes": ["The remaining notes are on the crystal's structure and ground state.", "r²SCAN puts the magnetic metals Cr, Fe and Co too low in energy beside many of their compounds, so one that has been made can seem unstable, most of all where that element is among its competing phases.", "r²SCAN can give a metal moments that are too large, or that the real one lacks, and can choose the wrong order."], "caution": "Some of these results are doubtful; see the notes after them.", "structure": {"cell": {"a": 9.306, "c": 4.665}, "sites": [["Fe", "4c", 0, 0.5, 0], ["Fe", "16k", 0.0706, 0.236, 0.2481], ["Ga", "2a", 0, 0, 0], ["Al", "2b", 0, 0, 0.5], ["Al", "8j", 0.1722, 0.6722, 0.25]], "relaxed_in": "r²SCAN", "starting_structure": "a calculated one from the Alexandria database"}, "values": {"log_moment_slope_with_log_volume": 0.71, "hydrostatic_bulk_modulus_GPa": 138}, "ground_state": {"method": "r²SCAN", "program": "dft", "energy_above_hull_meV_per_atom": 133, "magnetic_order": "ferromagnetic", "kind_of_order_is_decided_in_this_method": false}, "notes_on_the_results": {"notes": ["With 2% less and more volume (steps of 0.02 in ln V), and the shape and atoms relaxed, in the same magnetic order, the pressure changes by +2.86 and −2.67 GPa, which is a bulk modulus of 138 GPa. Each 1% of volume changes a by 0.34% and c by 0.31%.", "The integral of the spin density's size, which is 1.81 μB per atom, changes by −1.46% when squeezed and by +1.37% when stretched, so d ln m/d ln V is 0.71. The net moment changes by −0.322 and +0.288 μB per formula unit.", "Its elastic constants didn't settle whether the structure is mechanically stable, and these results are for it with its symmetry kept.", "The remaining notes are on the crystal's structure and ground state.", "The magnetic order is undecided, since the lowest states are too close to rank with confidence."]}, "run_times": {"this_property": ["r²SCAN relaxation in a fixed cell, 5 runs (16 atoms, 648 k-points, spin-polarised): from 79 s (3 steps) to 2.6 min (4 steps) on 16 vCPUs (Intel Xeon), summing to 8.7 min."]}}